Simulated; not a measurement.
{"formula": "C15H15ClF3NO3S", "space_group": "P-1", "property": "orbital make-up of the electronic states", "method": {"name": "r²SCAN+rVV10, with Löwdin's projections of the states", "program": "our DFT code", "known_error": "In our tests on 61 crystals, our DFT code and VASP agreed within 0.05 eV on a centre and 1 point on a share nine times in ten, but another choice of orbitals often changes a share by 10 to 60% of itself, and typically moves a centre by 0.1 eV, or by 0.3 for an early metal's d and 0.7 for a metal's p."}, "notes": ["Our DFT code projects the states on free atoms' orbitals, made orthogonal by Löwdin's method, and our own script averages over energy, so counts and shares are approximate.", "A shell's centre is the mean energy of the middle 80% of its filled states, over all its element's atoms, and its marks are the means around their 10% and 90% points. Its count includes its share of the bonds, so a formally empty shell has one too.", "Energies are from the valence-band top, and states are counted down to −12 eV. A shell may have gaps between its marks, so its centre is a mean and needn't be a level. Weight in a distant band can pull a mark far out, and the centre too.", "The shares of the highest filled and the lowest empty state are means over any states that are degenerate with them. Those within 0.3 eV can differ, since a flatter band nearby can outweigh that state.", "The rest of the states lies in shells that aren't named, such as most elements' outer s, or in no orbital, as between the atoms.", "The remaining notes are on the crystal's structure and ground state.", "In a crystal of molecules, the gap in r²SCAN+rVV10 was typically 35 to 45% narrower than by G₀W₀ in our tests."], "caution": "Some of these results are doubtful; see the notes after them.", "structure": {"cell": {"a": 7.769, "b": 8.225, "c": 13.119, "alpha": 83.8, "beta": 85.6, "gamma": 76.92}, "sites": [["C", "2i", 0.0598, 0.1299, 0.2226], ["C", "2i", 0.1316, 0.8796, 0.7789], ["C", "2i", 0.1371, 0.3398, 0.5453], ["C", "2i", 0.1665, 0.0549, 0.7723], ["C", "2i", 0.2126, 0.9516, 0.6799], ["C", "2i", 0.2428, 0.7394, 0.8443], ["C", "2i", 0.2784, 0.2112, 0.8941], ["C", "2i", 0.2593, 0.2529, 0.4787], ["C", "2i", 0.284, 0.5287, 0.2408], ["C", "2i", 0.3032, 0.0904, 0.8311], ["C", "2i", 0.4216, 0.2423, 0.9544], ["C", "2i", 0.3985, 0.8826, 0.6444], ["C", "2i", 0.4021, 0.643, 0.3688], ["C", "2i", 0.4349, 0.2524, 0.5018], ["C", "2i", 0.44, 0.3412, 0.5859], ["H", "2i", -0.0048, 0.3538, 0.5483], ["H", "2i", 0.0491, 0.1548, 0.7636], ["H", "2i", 0.07, 0.248, 0.2503], ["H", "2i", 0.1218, 0.1261, 0.1451], ["H", "2i", 0.1354, 0.0267, 0.2716], ["H", "2i", 0.1218, 0.9925, 0.6186], ["H", "2i", 0.1937, 0.7429, 0.9246], ["H", "2i", 0.1839, 0.4921, 0.2958], ["H", "2i", 0.2276, 0.1898, 0.4171], ["H", "2i", 0.2296, 0.6489, 0.1989], ["H", "2i", 0.2335, 0.6192, 0.82], ["H", "2i", 0.2997, 0.8226, 0.5139], ["H", "2i", 0.3323, 0.4328, 0.1885], ["H", "2i", 0.3815, 0.7453, 0.8396], ["H", "2i", 0.4353, 0.0126, 0.8238], ["O", "2i", 0.252, 0.7163, 0.3957], ["O", "2i", 0.4355, 0.5412, 0.2934], ["O", "2i", 0.4714, 0.128, 0.3062], ["N", "2i", 0.4114, 0.8264, 0.5484], ["S", "2i", 0.2295, 0.4253, 0.6339], ["Cl", "2i", 0.0771, 0.3469, 0.9178], ["F", "2i", 0.3829, 0.2225, 0.0567], ["F", "2i", 0.4466, 0.3995, 0.9342], ["F", "2i", 0.4224, 0.8624, 0.0649]], "relaxed_in": "r²SCAN+rVV10", "starting_structure": "a measured one from the Crystallography Open Database"}, "values": {"filled_shells": {"C 2p": {"electrons_per_atom": 2.6, "centre_eV": -5.14, "lower_mark_eV": -9.4, "upper_mark_eV": -1.4}, "H 1s": {"electrons_per_atom": 0.6, "centre_eV": -5.43, "lower_mark_eV": -9.3, "upper_mark_eV": -2.8}, "O 2p": {"electrons_per_atom": 4.5, "centre_eV": -3.89, "lower_mark_eV": -7.6, "upper_mark_eV": -1.1}, "N 2p": {"electrons_per_atom": 3.7, "centre_eV": -6.11, "lower_mark_eV": -10.4, "upper_mark_eV": -0.8}, "S 3p": {"electrons_per_atom": 3.7, "centre_eV": -3.62, "lower_mark_eV": -7.3, "upper_mark_eV": -0.6}, "Cl 3p": {"electrons_per_atom": 5.1, "centre_eV": -3.5, "lower_mark_eV": -6.9, "upper_mark_eV": -1.6}, "F 2p": {"electrons_per_atom": 5.2, "centre_eV": -6.27, "lower_mark_eV": -9.8, "upper_mark_eV": -4.4}}, "shares_within_0.3_eV_of_the_valence_band_top_percent": {"C 2p": 50, "N 2p": 20, "S 3p": 17, "O 2p": 12, "H 1s": 1, "the rest": 2}, "shares_within_0.3_eV_of_the_conduction_band_bottom_percent": {"C 2p": 64, "O 2p": 18, "S 3p": 12, "H 1s": 1, "N 2p": 1, "the rest": 4}, "shares_of_the_highest_filled_state_percent": {"C 2p": 50, "S 3p": 19, "N 2p": 19, "O 2p": 10, "the rest": 2}, "shares_of_the_lowest_empty_state_percent": {"C 2p": 62, "O 2p": 19, "S 3p": 15, "H 1s": 1, "the rest": 4}}, "ground_state": {"method": "r²SCAN+rVV10", "program": "our DFT code", "energy_above_hull_meV_per_atom": 281, "magnetic_order": "none"}, "notes_on_the_results": {"notes": ["What a shell has below the lowest energy that is counted, as in the 2s bands of N, O and F, is left out, so its count can be short. That limit may run through a band here, so the marks and centres of N 2p may depend on it.", "The remaining notes are on the crystal's structure and ground state.", "Its volume ends 11% smaller than in the measured structure from which it began. The calculation leaves out thermal and zero-point expansion."]}, "run_times": {"this_property": ["Our DFT code, r²SCAN+rVV10 single point with density of states (78 atoms, 48 k-points, 280-point k-mesh for the density of states): 8.0 min on 16 vCPUs (Intel Xeon)."]}}